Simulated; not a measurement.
{"formula": "Ba2SrSb2", "space_group": "P4/mbm", "property": "Mössbauer parameters", "of": {"nucleus": "121Sb"}, "method": {"name": "r²SCAN+rVV10", "program": "dft", "known_error": "In our tests its isomer shifts missed 16 measured ones by 0.5 mm/s on average, and its quadrupole couplings missed 83 measured ones of various elements, three of them Sb's, by 10% in the median."}, "notes": ["The parameters are for atoms at rest. Velocities are for the γ ray of 37.13 keV. The coupling is eQVzz, for the ground level's tabulated quadrupole moment Q of −543 mb (Stone, IAEA, INDC(NDS)-0833, 2021).", "The isomer shift is against InSb, from the density at the nucleus by a straight line that is fitted to the measured shifts of 16 sites. In our tests that line put InSb itself at +0.47 mm/s, and not at zero. How well it ranks similar crystals hasn't been tested.", "Spin–orbit coupling is left out, which can move the gradients at and beside Sb. In our tests it moved some heavy elements' by next to nothing, and Bi's in Bi₂Se₃ by over half."], "caution": "The crystal's structure or ground state is in some doubt; see the notes after the results.", "structure": {"cell": {"a": 9.257, "c": 4.649}, "sites": [["Ba", "4g", 0.1319, 0.6319, 0], ["Sr", "2b", 0, 0, 0.5], ["Sb", "4h", 0.3282, 0.8282, 0.5]], "relaxed_in": "r²SCAN+rVV10", "starting_structure": "a calculated one from the Alexandria database"}, "values": {"sites": {"Sb": {"isomer_shift_mm_per_s": 0.99, "quadrupole_coupling_mm_per_s": 4.63, "Vzz_1e21_V_per_m2": -10.6, "asymmetry": 0.16, "Vzz_axis": "at right angles to c"}}}, "ground_state": {"method": "r²SCAN+rVV10", "program": "dft", "energy_above_hull_meV_per_atom": 98, "magnetic_order": "none"}, "notes_on_the_results": {"notes": ["By Löwdin's projections, Sb's valence shell holds 1.52 s and 3.93 p electrons, of which the p orbital along the axis of Vzz holds 1.34 electrons, and the two across it 1.29 each on average. These counts move charge from anions to cations, so they compare only between sites with like neighbours, and to about 0.03 electron. In our tests an imbalance of under 0.2 electron followed the gradient poorly. In a few test crystals an s electron was worth about −19 mm/s of shift, and a p electron +1.", "The remaining notes are on the crystal's structure and ground state.", "Another structure of this formula, one from Alexandria in space group P2_1/c, lies 48 meV per atom below the crystal.", "The ground state's bands, in r²SCAN+rVV10, touch or overlap only slightly, and that functional can close a real gap."]}, "run_times": {"this_property": ["r²SCAN+rVV10 single point with electric field gradients, 2 runs (10 atoms): 14 s (450 k-points) and 54 s (1,000 k-points) on 16 vCPUs (Intel Xeon).", "r²SCAN+rVV10 single point (10 atoms, 216 k-points): 37 s on 4 vCPUs (Intel Xeon).", "Together these used 21 vCPU-minutes."]}}